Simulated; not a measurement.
{"formula": "HfZr2Pd4Sb4", "space_group": "I-42m", "property": "band gap under pressure", "method": {"name": "r²SCAN, from cells of slightly less and more volume with the shape and atoms relaxed, at 0 K", "program": "dft", "known_error": "In our tests of r²SCAN on nine mostly stiff crystals without moments, the gap's dE/d ln V was on average 1.0 eV from the measured one and its dE/dP 7 meV per GPa, though a soft crystal's error per GPa can be many times that."}, "notes": ["The slopes leave out spin–orbit coupling, which can change them."], "caution": "Some of these results are doubtful; see the notes after them.", "structure": {"cell": {"a": 6.337, "c": 12.507}, "sites": [["Hf", "2a", 0, 0, 0], ["Zr", "4d", 0, 0.5, 0.25], ["Pd", "8i", 0.2389, 0.2389, 0.128], ["Sb", "4c", 0, 0.5, 0], ["Sb", "4e", 0, 0, 0.2605]], "relaxed_in": "r²SCAN", "starting_structure": "a calculated one from the Open Quantum Materials Database"}, "values": {"gap_slope_with_pressure_meV_per_GPa": 16.6, "gap_slope_with_log_volume_eV": -1.86, "least_direct_gap_slope_with_log_volume_eV": -0.84, "hydrostatic_bulk_modulus_GPa": 112}, "ground_state": {"method": "r²SCAN", "program": "dft", "energy_above_hull_meV_per_atom": 0, "band_gap_eV": 0.68, "band_gap_with_spin_orbit_eV": 0.65, "magnetic_order": "none"}, "notes_on_the_results": {"notes": ["With 2% less and more volume (steps of 0.02 in ln V), and the shape and atoms relaxed, the pressure changes by +2.35 and −2.14 GPa, which is a bulk modulus of 112 GPa. Each 1% of volume changes a by 0.33% and c by 0.34%.", "The r²SCAN gap changes by +36 meV when squeezed and by −39 meV when stretched, so dE/d ln V is −1.86 eV and dE/dP is 16.6 meV per GPa.", "The least direct gap changes by +15 meV when squeezed and by −18 meV when stretched, so its dE/d ln V is −0.84 eV and its dE/dP is 7.5 meV per GPa.", "A slope of under 1 eV in the volume is within the method's error, so even its sign is unsure.", "The remaining notes are on the crystal's structure and ground state.", "Without spin–orbit coupling, a narrow gap in r²SCAN of a compound of Sb, Te, Hg or Tl can be too wide as well as too narrow."]}, "run_times": {"this_property": ["r²SCAN relaxation in a fixed cell, 5 runs (11 atoms, 147 k-points): from 12 s (2 steps) to 19 s (3 steps) on 16 vCPUs (AMD EPYC), summing to 79 s.", "r²SCAN single point with band energies, 3 runs (11 atoms, 5×5×5 k-mesh, bands at 33 k-points): 33 s each on 4 vCPUs (AMD EPYC), summing to 99 s.", "Together these used 28 vCPU-minutes."]}}